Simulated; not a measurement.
{"material": "amorphous SiO₂/largely crystalline HfO₂ with an oxide layer of 75% W and 25% Ce", "family": "dipole layers between amorphous silica and largely crystalline hafnia", "design": {"dopant": "W", "codopant": "Ce", "share": 25}, "added_cations_1e14_per_cm2": {"Ce": 1.81, "W": 5.44}, "method": "Learned potentials made this structure. NEP89 quenched the two films, and PET-MAD relaxed them, and then, with every mass set to 25 u, melted the middle of the stack at 5000 K, held it at 3200 K for 4.5 ps, cooled it to 1400 K in 9 ps and then to 100 K, and relaxed it. r²SCAN at 500 eV (PAW, Γ point, dipole correction) then relaxed it for up to 12 steps, towards 0.12 eV/Å. Atoms tagged 0 stayed where the potentials put them, and those tagged 2 moved as one body. The undoped stacks' and crystalline oxides' values were calculated beforehand in the DFT code, with the same PAW files. A threshold shift is the vacuum step of a blank, which is the same stack with a layer of HfO₂, less this stack's.", "check_against_measurements": "This method missed its check: for six elements, differences between mean shifts were 0.32 V off, where 0.25 was allowed and predicting no change gives 0.44. That supports a large change's direction, and not its size. The other quantities are unchecked. No measured shift was compared for Ce. No measured shift was compared for W.", "limits": "There is no silicon channel, gate metal or fixed charge, and the layer was put at the interface by hand. The potentials have no explicit long-range electrostatics. PET-MAD's energies favour large dipoles more than r²SCAN's do, so it probably exaggerates differences between layers. The slab's free faces can set its gap. The melt's height is fixed by an assumed volume for each oxide, which the added thickness mostly repeats.", "note": "This is one small glass. Its step scatters from glass to glass by 0.6 to 1.2 V, depending on the layer, so only the mean of many is a prediction. A state's shares are as the DFT code divides it among the atoms, and another division would give other shares.", "zero_of_the_shifts": "The blank only adds HfO₂ to HfO₂, which should shift nothing, yet its vacuum step lies 0.26 ± 0.05 V from that of the stack with no layer, for an unknown cause. So the zero of these shifts is unsure by about that much, and those from the blank were mostly more negative than the measured ones.", "threshold_shift_of_all_cells_V": {"mean": -0.38, "standard_error": 0.066, "cells": 123, "mean_from_the_stack_with_no_layer": -0.108}, "r2SCAN": {"vacuum_step_hafnia_less_silica_eV": -1.577, "slab_gap_eV": 1.736, "highest_filled_state_shares": {"O": 0.95, "Si": 0.0, "Hf": 0.04, "W": 0.01, "Ce": 0.0}, "lowest_empty_state_shares": {"O": 0.04, "Si": 0.0, "Hf": 0.0, "W": 0.01, "Ce": 0.96}, "threshold_shift_V": -0.125, "largest_force_left_eV_per_angstrom": 0.101, "dopants": {"Ce": {"effective_coordination_number": 4.58, "oxygen_bond_angstrom": 2.217, "share_of_its_oxygens_on_Si": 0.08, "share_of_its_oxygens_on_Hf": 0.42}, "W": {"effective_coordination_number": 4.09, "oxygen_bond_angstrom": 1.805, "share_of_its_oxygens_on_Si": 0.12, "share_of_its_oxygens_on_Hf": 0.42}}, "Si_O_Si_bridges": 46, "oxygens_on_one_Si": 4, "O_O_bonds": 0}, "structure_from_the_learned_potentials": {"cell_angstrom": [10.5, 10.5, 30.0], "elements": "O O O O O Si Si Si Si O Si Si O O O O O O O O Si Si O O Si Si O O O O Si O O Si Si O O Si O O Si Si Si Si O Si O O O O O O Si Si O O O Si O O O O O Si O O O O O Si O O Hf O Hf Hf Hf Hf O O O O O O O O O O O Hf O O O O O O O O O O O O O O Hf Hf Hf O O O O O Hf Hf Hf O O O O O Hf Hf Hf Hf Hf Hf O Hf O Hf Hf O O O O O Hf Hf O O Hf O O O O O W O O O O W O W W O O W W O O O O O Ce O Ce O O O O O O O", "tags": "011010011110010011100101011000111100001111111011100001110000000000111001221111211121211221222121121212211212212121211212122122221122111121222112111111111111111111111111111111", "positions_angstrom": [[1.5, 6.109, 8.442], [9.718, 1.896, 11.821], [10.499, 9.777, 11.612], [9.453, 1.032, 5.115], [10.162, 7.203, 12.2], [4.208, 8.184, 6.12], [9.647, 2.476, 5.91], [9.12, 6.14, 12.841], [0.581, 8.251, 11.381], [3.843, 9.304, 10.433], [8.073, 4.842, 9.308], [3.072, 6.487, 8.309], [7.533, 4.379, 7.812], [9.537, 4.615, 12.4], [8.498, 3.562, 5.497], [2.8, 2.696, 7.434], [2.301, 1.57, 9.791], [0.999, 3.507, 10.997], [5.074, 7.208, 11.677], [9.347, 2.106, 7.473], [7.524, 4.675, 6.225], [9.876, 3.435, 11.323], [7.769, 8.031, 7.554], [3.685, 3.003, 11.565], [6.704, 9.218, 7.584], [0.073, 6.778, 8.76], [7.567, 6.447, 12.415], [3.265, 4.152, 5.35], [8.193, 6.123, 5.841], [9.105, 8.671, 5.314], [2.208, 2.405, 11.204], [6.169, 2.17, 12.546], [9.186, 0.496, 9.633], [6.414, 0.59, 12.19], [9.963, 10.041, 5.627], [0.976, 9.902, 5.107], [5.645, 8.907, 6.399], [2.952, 1.328, 8.299], [5.782, 0.549, 10.713], [4.372, 3.149, 14.131], [6.223, 5.999, 11.595], [3.67, 7.783, 10.984], [9.352, 0.408, 11.259], [4.94, 3.241, 12.605], [9.35, 5.859, 9.279], [2.338, 2.895, 5.878], [7.956, 0.091, 12.016], [3.556, 6.678, 9.817], [6.814, 5.524, 10.118], [3.351, 7.867, 7.474], [0.69, 3.065, 5.746], [9.98, 10.101, 7.249], [4.397, 5.188, 5.988], [4.969, 10.182, 9.672], [5.915, 9.083, 8.975], [5.546, 4.706, 12.295], [5.934, 4.643, 5.785], [2.359, 10.478, 5.722], [3.961, 5.355, 7.557], [3.424, 9.337, 5.3], [2.252, 0.192, 7.355], [2.692, 1.472, 5.128], [4.458, 0.77, 8.563], [8.807, 7.499, 6.447], [10.143, 7.243, 7.31], [4.354, 6.725, 5.374], [0.341, 7.977, 9.799], [8.764, 3.598, 10.121], [2.606, 5.051, 16.385], [9.003, 0.622, 8.03], [7.481, 0.161, 7.601], [2.182, 7.942, 11.725], [3.917, 4.974, 24.464], [5.067, 3.223, 24.889], [8.343, 8.502, 20.732], [5.387, 3.075, 19.536], [10.35, 6.157, 19.386], [0.276, 0.02, 19.517], [10.317, 3.233, 24.893], [6.934, 8.393, 19.248], [3.824, 6.553, 20.64], [4.138, 3.282, 21.177], [2.625, 3.231, 24.839], [9.247, 6.346, 14.451], [5.388, 4.974, 23.075], [3.108, 0.165, 14.746], [9.106, 6.616, 20.955], [5.386, 8.476, 23.072], [10.314, 10.232, 24.888], [1.908, 3.337, 17.725], [7.872, 10.23, 24.838], [7.914, 8.48, 22.881], [5.388, 1.478, 23.07], [1.876, 9.028, 18.886], [2.622, 10.228, 24.835], [6.943, 3.167, 21.2], [9.499, 1.628, 19.379], [2.666, 1.483, 22.88], [1.326, 4.754, 19.2], [2.664, 8.482, 22.876], [6.836, 10.237, 21.114], [5.064, 10.227, 24.885], [5.062, 6.725, 24.887], [4.453, 1.154, 19.67], [5.459, 7.03, 19.575], [1.252, 10.233, 23.362], [2.811, 1.678, 20.759], [7.915, 4.979, 22.883], [10.313, 6.729, 24.889], [10.492, 3.62, 17.268], [7.87, 6.733, 24.838], [3.581, 2.312, 16.761], [6.506, 3.227, 23.363], [5.855, 10.218, 19.014], [1.256, 3.233, 23.364], [4.478, 8.893, 19.949], [6.636, 6.834, 21.283], [7.917, 1.482, 22.882], [7.689, 9.71, 15.065], [7.874, 3.23, 24.84], [2.718, 4.796, 20.668], [3.915, 8.476, 24.461], [9.165, 8.48, 24.466], [7.716, 5.085, 20.813], [6.502, 6.726, 23.364], [9.168, 4.979, 24.467], [2.621, 6.732, 24.831], [3.92, 1.476, 24.464], [1.368, 6.719, 21.032], [8.087, 1.339, 20.798], [6.503, 10.228, 23.363], [0.137, 8.482, 23.076], [7.967, 4.694, 16.118], [9.956, 8.483, 19.418], [9.087, 4.45, 19.562], [1.542, 3.199, 21.315], [9.169, 1.482, 24.467], [2.668, 8.342, 20.66], [0.138, 1.485, 23.076], [2.666, 4.976, 22.878], [1.251, 6.73, 23.36], [8.883, 6.426, 17.887], [9.405, 10.27, 21.084], [0.136, 4.981, 23.074], [1.75, 10.294, 21.128], [7.883, 10.166, 17.716], [8.394, 6.414, 16.144], [4.148, 7.273, 14.937], [4.493, 6.791, 17.776], [1.698, 1.674, 19.038], [5.883, 1.337, 15.429], [4.075, 6.044, 16.198], [0.211, 0.0, 14.677], [0.925, 8.51, 17.262], [5.038, 2.783, 15.922], [5.278, 4.81, 15.749], [9.724, 8.341, 16.291], [8.869, 10.224, 16.267], [1.618, 1.016, 14.346], [6.176, 5.058, 19.471], [3.591, 3.907, 18.886], [6.878, 1.578, 19.183], [0.144, 10.316, 17.458], [1.822, 1.499, 12.525], [5.25, 9.507, 15.182], [1.482, 2.354, 15.461], [8.645, 3.032, 17.674], [2.156, 8.569, 16.088], [6.884, 7.258, 16.018], [5.628, 10.104, 13.196], [8.929, 1.525, 16.074], [5.162, 9.809, 17.2], [6.036, 3.128, 17.44], [0.931, 6.789, 17.738]]}, "structure_after_r2SCAN": {"cell_angstrom": [10.5, 10.5, 30.0], "elements": "O O O O O Si Si Si Si O Si Si O O O O O O O O Si Si O O Si Si O O O O Si O O Si Si O O Si O O Si Si Si Si O Si O O O O O O Si Si O O O Si O O O O O Si O O O O O Si O O Hf O Hf Hf Hf Hf O O O O O O O O O O O Hf O O O O O O O O O O O O O O Hf Hf Hf O O O O O Hf Hf Hf O O O O O Hf Hf Hf Hf Hf Hf O Hf O Hf Hf O O O O O Hf Hf O O Hf O O O O O W O O O O W O W W O O W W O O O O O Ce O Ce O O O O O O O", "tags": "011010011110010011100101011000111100001111111011100001110000000000111001221111211121211221222121121212211212212121211212122122221122111121222112111111111111111111111111111111", "positions_angstrom": [[1.5, 6.109, 8.442], [9.82, 1.951, 11.766], [10.577, 9.834, 11.578], [9.453, 1.032, 5.115], [10.19, 7.249, 12.085], [4.208, 8.184, 6.12], [9.647, 2.476, 5.91], [9.175, 6.188, 12.747], [0.637, 8.308, 11.323], [3.898, 9.369, 10.474], [8.094, 4.867, 9.289], [3.072, 6.487, 8.309], [7.533, 4.379, 7.812], [9.585, 4.662, 12.325], [8.498, 3.562, 5.497], [2.8, 2.696, 7.434], [2.279, 1.57, 9.767], [1.045, 3.595, 10.904], [5.128, 7.265, 11.634], [9.347, 2.106, 7.473], [7.524, 4.675, 6.225], [9.93, 3.487, 11.251], [7.769, 8.031, 7.554], [3.742, 3.089, 11.388], [6.704, 9.218, 7.584], [0.089, 6.807, 8.759], [7.61, 6.491, 12.372], [3.265, 4.152, 5.35], [8.193, 6.123, 5.841], [9.105, 8.671, 5.314], [2.249, 2.497, 11.11], [6.222, 2.257, 12.385], [9.217, 0.511, 9.622], [6.502, 0.679, 12.069], [9.963, 10.041, 5.627], [0.976, 9.902, 5.107], [5.645, 8.907, 6.399], [2.952, 1.328, 8.299], [5.945, 0.585, 10.571], [4.36, 3.118, 13.967], [6.263, 6.053, 11.553], [3.71, 7.831, 10.969], [9.433, 0.462, 11.233], [4.966, 3.296, 12.467], [9.364, 5.896, 9.293], [2.338, 2.895, 5.878], [8.043, 0.18, 12.01], [3.572, 6.723, 9.807], [6.838, 5.559, 10.084], [3.351, 7.867, 7.474], [0.69, 3.065, 5.746], [9.98, 10.101, 7.249], [4.397, 5.188, 5.988], [5.013, 10.197, 9.652], [5.903, 9.052, 8.961], [5.56, 4.776, 12.248], [5.934, 4.643, 5.785], [2.359, 10.478, 5.722], [3.961, 5.355, 7.557], [3.424, 9.337, 5.3], [2.252, 0.192, 7.355], [2.692, 1.472, 5.128], [4.458, 0.77, 8.563], [8.807, 7.499, 6.447], [10.143, 7.243, 7.31], [4.354, 6.725, 5.374], [0.396, 8.043, 9.741], [8.79, 3.612, 10.076], [2.847, 5.048, 16.104], [9.003, 0.622, 8.03], [7.481, 0.161, 7.601], [2.22, 7.988, 11.701], [4.13, 5.028, 24.193], [5.28, 3.276, 24.617], [8.542, 8.545, 20.461], [5.587, 3.126, 19.29], [10.551, 6.188, 19.154], [0.47, 0.065, 19.255], [10.53, 3.286, 24.621], [7.124, 8.452, 18.979], [4.026, 6.601, 20.351], [4.339, 3.342, 20.927], [2.838, 3.284, 24.568], [9.372, 6.404, 14.338], [5.601, 5.028, 22.804], [3.247, 0.167, 14.585], [9.308, 6.667, 20.714], [5.6, 8.529, 22.801], [10.527, 10.285, 24.616], [2.092, 3.358, 17.468], [8.085, 10.284, 24.567], [8.127, 8.533, 22.61], [5.601, 1.531, 22.798], [2.08, 9.02, 18.605], [2.836, 10.281, 24.564], [7.149, 3.221, 20.938], [9.706, 1.681, 19.123], [2.88, 1.536, 22.609], [1.535, 4.81, 18.935], [2.878, 8.535, 22.604], [7.037, 10.295, 20.843], [5.277, 10.28, 24.614], [5.275, 6.778, 24.616], [4.659, 1.202, 19.445], [5.664, 7.071, 19.3], [1.466, 10.286, 23.091], [3.006, 1.733, 20.489], [8.129, 5.032, 22.612], [10.526, 6.782, 24.617], [10.661, 3.7, 17.044], [8.084, 6.786, 24.567], [3.775, 2.264, 16.592], [6.719, 3.28, 23.092], [6.049, 10.274, 18.793], [1.469, 3.286, 23.093], [4.677, 8.933, 19.695], [6.839, 6.896, 21.006], [8.13, 1.535, 22.61], [7.842, 9.746, 14.842], [8.087, 3.284, 24.568], [2.923, 4.846, 20.401], [4.128, 8.529, 24.19], [9.378, 8.533, 24.195], [7.922, 5.139, 20.546], [6.715, 6.78, 23.092], [9.382, 5.032, 24.196], [2.834, 6.785, 24.56], [4.133, 1.53, 24.192], [1.571, 6.77, 20.77], [8.295, 1.401, 20.532], [6.717, 10.281, 23.091], [0.35, 8.535, 22.805], [8.143, 4.796, 16.004], [10.166, 8.53, 19.167], [9.305, 4.482, 19.33], [1.735, 3.253, 21.042], [9.382, 1.535, 24.196], [2.876, 8.387, 20.394], [0.352, 1.539, 22.805], [2.879, 5.03, 22.607], [1.464, 6.784, 23.088], [8.968, 6.537, 17.772], [9.598, 10.317, 20.812], [0.35, 5.034, 22.803], [1.954, 10.34, 20.853], [8.079, 10.255, 17.468], [8.524, 6.533, 16.02], [4.328, 7.298, 14.672], [4.722, 6.757, 17.493], [1.884, 1.705, 18.778], [6.051, 1.38, 15.201], [4.313, 6.034, 15.902], [0.35, 0.001, 14.505], [1.082, 8.511, 17.02], [5.182, 2.801, 15.709], [5.518, 4.802, 15.418], [9.839, 8.365, 16.087], [9.052, 10.276, 16.008], [1.763, 1.034, 14.229], [6.385, 5.099, 19.211], [3.769, 3.912, 18.644], [7.08, 1.641, 18.929], [0.324, 10.332, 17.204], [1.914, 1.616, 12.457], [5.423, 9.5, 14.992], [1.63, 2.336, 15.391], [8.818, 3.07, 17.416], [2.268, 8.54, 15.801], [6.974, 7.311, 15.847], [5.671, 10.184, 13.031], [9.099, 1.579, 15.799], [5.312, 9.867, 16.992], [6.198, 3.189, 17.209], [1.031, 6.774, 17.42]]}, "run_times": ["melt and quench of 2 cells with the learned potential PET-MAD, 64 runs (174 atoms): 2,205 to 5,605 s each on 4 vCPUs (AMD EPYC, Intel Xeon).", "r²SCAN relaxation, 128 runs (174 atoms): 479 to 16,549 s each on 16 vCPUs (AMD EPYC, Intel Xeon).", "HSE06 single point, 4 runs (174 atoms): 662 to 1,140 s each on 16 vCPUs (AMD EPYC, Intel Xeon)."]}